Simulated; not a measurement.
{"formula": "Ba3CaGa4", "space_group": "C2/m", "property": "magnetic ground state among collinear orders", "method": {"name": "r²SCAN", "program": "dft", "known_error": "On metals with no moment on V to Ni or in an f shell in our tests, it told rightly whether a magnet has a net moment or is an antiferromagnet in 4 of 7, gave moments to 7 of 18 that have no magnetic order, and made weak magnets' moments several times too large. Its competing phases and elements may have used any of our builds. Put on one zero, their energies agreed within 0.13 meV per atom in nine of ten, but about one magnetic run in fifty ended in another state."}, "notes": ["The moments are spins alone, and a site's is that within a sphere whose radius is about 0.4 of its atom's shortest bond.", "A label such as Ba1 counts that element's sites, in the structure's order.", "The polarisation is averaged over about 0.1 eV.", "This is the lowest state found from two collinear starts."], "caution": "Some of these results are doubtful; see the notes after them.", "values": {"magnetic_order": "ferromagnetic", "kind_of_order_is_decided_in_this_method": false, "net_moment_μB_per_formula_unit": 0.42, "magnetisation_T": 0.017, "site_moments_μB": {"Ba1": 0.03}, "spin_polarisation_at_fermi_level_percent": 14}, "structure": {"cell": {"a": 10.793, "b": 7.621, "c": 8.735, "beta": 125.2}, "sites": [["Ba", "2a", 0, 0, 0], ["Ba", "4i", 0.4506, 0, 0.701], ["Ca", "2c", 0, 0, 0.5], ["Ga", "8j", 0.231, 0.168, 0.8636]], "relaxed_in": "r²SCAN", "starting_structure": "a calculated one from the Alexandria database"}, "ground_state": {"method": "r²SCAN", "program": "dft", "energy_above_hull_meV_per_atom": 101}, "notes_on_the_results": {"notes": ["The magnetic order is undecided, since no order with opposed spins was tried. The values are for parallel spins. DFT often gives a metal weak moments that the real one lacks, so this one's may not be real."]}}